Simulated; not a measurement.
{"formula": "Na3Sr2EuBiAs2", "space_group": "Amm2", "property": "magnetic ordering temperature, exchange couplings and magnons", "method": {"name": "r²SCAN+U (U = 5.4 eV on Eu) linear response, with a classical Monte Carlo", "program": "The DFT code and UppASD 6.0.2", "known_error": "It gave 0.5 to 2.9 times the measured one, and came within a quarter for none."}, "notes": ["These values belong to the calculated collinear order, which may well not be the real one, and another order would have others.", "The spins are turned slightly, with all the electrons free to relax, and the energy is mapped on E = −Σ J e·e over pairs of unit vectors, so a positive J favours parallel spins.", "The model leaves out anisotropy, which can hold a collinear order against a small gain.", "The Curie–Weiss temperature is much rougher than an ordering temperature, and can have the wrong sign where couplings compete.", "A coupling's neighbours are the number of such pairs that an atom of its first site has, on average.", "With the same couplings, quantum spins S would have mean-field and Curie–Weiss temperatures (S + 1)/S times as large as these classical ones.", "The model leaves out the spins' dipolar energy, which matters where they order at a few kelvin.", "With a U the couplings and magnons may still be too strong. Classical spins order too low, which can hide that in the temperature.", "The values leave out spin–orbit coupling.", "The remaining notes are on the crystal's structure and ground state.", "r²SCAN can make the volume of a compound of divalent Eu 5% too small.", "r²SCAN puts europium's filled 4f states too high, so the real gap may be much wider than r²SCAN's.", "With spin–orbit coupling a gap in r²SCAN+rVV10 is usually too narrow, so it needn't be nearer the real one than the gap without.", "r²SCAN+rVV10 can choose the wrong magnetic order, or give one to a crystal that really has none."], "caution": "Some of these results are doubtful; see the notes after them.", "structure": {"cell": {"a": 4.674, "b": 13.65, "c": 7.936}, "sites": [["Na", "2a", 0, 0, 0], ["Na", "4d", 0, 0.1267, 0.381], ["Sr", "4e", 0.5, 0.2157, 0.0364], ["Eu", "2b", 0.5, 0, 0.6822], ["Bi", "2b", 0.5, 0, 0.2572], ["As", "4d", 0, 0.1646, 0.7521]], "relaxed_in": "r²SCAN+rVV10", "starting_structure": "a calculated one from the Open Quantum Materials Database"}, "values": {"curie_temperature_K": null, "mean_field_temperature_K": null, "curie_weiss_temperature_K": -1.6, "model_keeps_the_order": false, "magnon_bandwidth_meV": null, "mean_spins_with_what_they_induce_μB": {"Eu": 7.0}, "chief_couplings": [{"pair": "Eu–Eu", "distance_Å": 4.67, "neighbours": 2, "J_meV": 0.27}, {"pair": "Eu–Eu", "distance_Å": 7.94, "neighbours": 2, "J_meV": -0.36}, {"pair": "Eu–Eu", "distance_Å": 9.21, "neighbours": 4, "J_meV": -0.02}, {"pair": "Eu–Eu", "distance_Å": 9.35, "neighbours": 2, "J_meV": -0.07}]}, "ground_state": {"method": "r²SCAN+rVV10", "program": "dft", "energy_above_hull_meV_per_atom": 34, "magnetic_order": "ferromagnetic", "kind_of_order_is_decided_in_this_method": false}, "notes_on_the_results": {"notes": ["Europium's couplings are weak, so they can be sensitive to the PAW data, to the U, and to the orbitals on which that acts, which here are orthogonalised pseudo-atomic ones.", "In this calculation it is an insulator.", "All of one atom's couplings add up to: Eu −0.41 meV. The model fades them out between 7 and 14 Å, and each sum is of the faded ones, though the chief couplings are given whole. Couplings that aren't listed change these sums markedly.", "Cooled in UppASD, the model ends in a spiral or canted state, 0.79 meV per spin below this order. In that state the Eu–Eu pairs at 7.94 Å that are parallel in this order have a mean cosine of −1.00, and the Eu–Eu pairs at 9.21 Å that are parallel in this order have a mean cosine of −1.00.", "In a classical Monte Carlo (UppASD) the cooled state orders at 1.7 K, against 4.6 K in mean field. Since that state isn't the collinear order that was calculated, neither of its temperatures is given as a value. Couplings from small turns may not hold so far from the calculated order, so they suggest only that turning some spins would lower it. In one direction its order has next to no stiffness, since its layers or chains are hardly coupled or since couplings cancel, and a lone layer or chain of such spins never quite orders. So the Monte Carlo's figure is only an estimate: the temperature at which the order spreads across the finite sample that was simulated, or across one of its layers. Whether and where the real crystal orders would depend on its anisotropy and on quantum fluctuations, which are left out.", "The response is on a k-mesh of 147 points, with a smearing of 0.05 eV.", "The remaining notes are on the crystal's structure and ground state.", "The magnetic order is undecided, since the lowest states are too close to rank with confidence.", "The gap depends on the order: in r²SCAN+rVV10 and on the same k-points, another state, with opposed spins and no net moment, has a gap that is 0.09 eV wider."]}, "run_times": {"this_property": ["r²SCAN+U single point (9 atoms, 60 k-points, spin-polarised, light settings): 22 s on 4 vCPUs (Intel Xeon).", "r²SCAN+U single point with exchange couplings (9 atoms, 147 k-points, spin-polarised): 6.2 min on 16 vCPUs (Intel Xeon).", "UppASD, classical Heisenberg Monte Carlo temperature scan with the model's ground state (1 spin and 20 couplings per cell, supercells of some thousands of spins): 12 min on 2 vCPUs (AMD EPYC).", "Together these used 2.1 vCPU-hours."]}}